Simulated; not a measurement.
{"material": "amorphous Ca₀.₇Hf₀.₃O₁.₃ on GaN", "family": "amorphous insulators on GaN and silicon carbide", "design": {"channel": "GaN", "host": "Ca", "guest": "Hf", "share": 0.3, "nitrogen": 0}, "what": "band alignment of amorphous Ca₀.₇Hf₀.₃O₁.₃ on GaN(0001)", "method": "The line-up is the mean of 10 stacks in r²SCAN, and the insulator's edges are the median of 6 vibrating cells in dielectric-dependent PBE0. All were quenched with the learned potential PET-MAD. The channel's edges are HSE06's, with spin–orbit coupling. The code is our DFT code, but for the channel's lattice and spin–orbit shift and the permittivity, which are VASP's. The interfaces are abrupt, with no interlayer. A stack has a gap if r²SCAN gives it over 0.3 eV at its one k-point. The others are averaged in, and the barriers are unsound if they are the majority. The optical permittivity is from r²SCAN in VASP.", "check_against_measurements": {"summary": "Barriers for holes were compared with 18 photoemission values from three groups, mostly of simple oxides on GaN. A change of insulator within one group's values was 0.63 eV off, against 1.03 eV for predicting no change, but among the metal oxides alone it was hardly better than predicting no change. Barriers for electrons failed the same check (1.6 eV off, no better than no change), and oxynitrides, the interface's own dipole and the other properties are unchecked.", "properties": {"barrier for holes": {"bar": "missed, with an error in a change of 0.63 eV, where 0.5 was allowed and predicting no change gives 1.03", "least_change_taken_as_resolved": "0.65 eV"}}, "failed": {"barrier for electrons": "an error in a change of 1.63 eV, against a bar of 0.50 and 1.60 for predicting no change"}}, "known_limit": "Against 12 measured cases on GaN and SiC, ten of this method's conduction edges were within about 0.8 eV, as often high as low. MgO's was about 3 eV too low, and that of an oxide of Al and Ti 1.5 eV too high. So a change in the barrier for electrons between insulators was no better than predicting none.", "caveats": ["By our own rule, a cell is partly crystallised if its cations' strongest Bragg peak is over half a perfect crystal's. Glassy ones have 0.15 to 0.4 of it, and some lie between.", "The hybrid's gaps of these glasses can miss those of real films by about 2 eV either way. Silica's is 9.9 eV against a measured 8.9 (Afanas'ev and Stesmans, 2000), and MgO's barriers on GaN are 2.3 eV for holes and 0.1 for electrons, against a measured 1.2 and 2.8 (Supardan and colleagues, 2019)."], "percent_of_stacks_with_a_gap": 100.0, "channel_gap_ev": 3.154, "values": {"electron_barrier_ev": 1.597, "hole_barrier_ev": 0.791, "insulator_gap_ev": 5.542, "density_g_cm3": 4.763, "optical_permittivity": 3.315}, "standard_errors_of_sampling": {"electron_barrier_ev": 0.212, "hole_barrier_ev": 0.206, "insulator_gap_ev": 0.103, "density_g_cm3": 0.052, "optical_permittivity": 0.03}, "partly_crystallised_but_counted_with_the_rest": {"stacks": "1 of 10", "cells_of_the_glass": "0 of 6"}, "definitions": "The barrier for holes is the channel's valence edge less the insulator's, and that for electrons is the insulator's conduction edge less the channel's. By our own rule, the glass's valence edge passes over one filled level for every 20 anions, which in oxides usually puts it 0.2 to 0.7 eV under the highest, and with nitrogen can put it further. Its conduction edge passes over up to as many empty levels that are spread over fewer than ten atoms.", "run_times": ["r²SCAN and HSE06 on the channel's crystal in our DFT code (4 atoms): 11 s on 16 vCPUs (Intel Xeon).", "melt, quench and vibrations of the glass with PET-MAD, 6 runs (108 atoms): 1,125 to 1,952 s each on 4 vCPUs (AMD EPYC, Intel Xeon).", "r²SCAN relaxation of the glass in our DFT code, 6 runs (108 atoms): 258 to 905 s each on 16 vCPUs (Intel Xeon).", "levels of the glass in our DFT code, once with HSE06 and twice with dielectric-dependent PBE0, 6 runs (108 atoms): 561 to 1,091 s each on 16 vCPUs (Intel Xeon).", "melt and quench of the insulator on the channel with PET-MAD, 10 runs (292 atoms): 621 to 1,936 s each on 16 vCPUs (AMD EPYC, Intel Xeon).", "r²SCAN relaxation of the stack in our DFT code, 10 runs (382 atoms): 521 to 1,952 s each on 16 vCPUs (Intel Xeon)."]}